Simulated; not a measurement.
{"property": "migration barrier, by several methods", "host": "ZnTe", "host_structure": "zinc-blende", "defect": "interstitial Cu", "charge": 1, "unpaired_electrons": 0, "definition": "The highest point of the lowest path that was found on which the guest can travel without end in at least one direction, counted from the defect's lowest form (a form is a relaxed local minimum), at a fixed charge and spin. As for diffusion in equilibrium, the path needn't pass through that form, though a guest that starts there has to get out of it first. The guest may take a host atom's site while that atom stays beside it (within 3.3 Å for the lowest form, unless the path has a lower one, and about 4.7 Å on the way, or 0.3 Å more in the larger cell). It leaves out the energy to form the defect, and any trapping at others. That path is r²SCAN's, for travel in all three dimensions. A rough first look in r²SCAN tried the charges +2, +1 and 0, and set aside +2, for which it had no lowest form that held its carriers. This one was taken as the lowest of the rest over part of the gap. It needn't be the stable one at a given Fermi level.", "in_every_method": "The structures are r²SCAN's, in fixed supercells on the host's r²SCAN lattice, and the other methods' values are at those. A method shares the doubts of those that it builds on. There is no zero-point, thermal or spin–orbit term, and the two functionals have no added dispersion term. The values are for supercells with no spin polarisation, and a state with opposite moments on two parts of the defect can be lower. A charged cell has a uniform background, and no correction, which would nearly cancel in a barrier.", "check_against_measurements": "Only the two functionals were set against measurements of anything like this defect. The search can miss a lower form or path, which no later method would mend, and a measured barrier can include trapping or be along a harder direction.", "methods": [{"method": "r²SCAN", "program": "dft", "how": "Plane-wave PAW DFT, on the host's r²SCAN lattice, with the supercell fixed and all atoms free. Forms were relaxed from many starts and joined by climbing-image elastic bands, in r²SCAN at 420 eV, in 64 sites with 2×2×2 k-points. The search then went on from its low forms and hops in 128 sites with one mean-value k-point. In all it took 67 relaxations and 24 bands in r²SCAN. r²SCAN's barrier is from single points on the deciding structures, at 520 eV with 2×2×2 k-points. Those runs were made earlier, and aren't among the times below.", "known_error": "It missed 10 loosely measured barriers of interstitials, most in nitrides, by 0.43 eV on average (at worst 1.15 too low).", "barrier_eV": 0.27}, {"method": "HSE06", "program": "dft", "how": "r²SCAN's value, plus the change from r²SCAN to HSE06 in self-consistent single points, in 64 sites at 520 eV with 2×2×2 k-points.", "known_error": "With its own structures it did about as well as r²SCAN on those.", "barrier_eV": 0.2}, {"method": "RPA+ on r²SCAN's orbitals", "program": "dft", "how": "r²SCAN's value, plus the change from r²SCAN to exact exchange with random-phase correlation and a local short-range correction, evaluated once on r²SCAN's orbitals. That is for the whole cell of 64 sites at 500 eV, without the cores' correlation, at the one k-point (½, ½, 0).", "known_error": "It wasn't checked on this sort of defect, and was no nearer than r²SCAN to other guests' measured barriers. Another k-point moved its change by up to 0.24 eV in a test with a small gap, and by 0.03 or less in four others.", "barrier_eV": 0.22, "each_run_with_its_scf": ["49.0 minutes on 32 vCPUs, with 30 GiB", "44.8 minutes on 32 vCPUs, with 30 GiB"]}, {"method": "RPA+ on HSE06's orbitals", "program": "dft", "how": "HSE06's value, plus the change from HSE06 to exact exchange with random-phase correlation and a local short-range correction, evaluated once on HSE06's orbitals. That is for the whole cell of 64 sites at 500 eV, without the cores' correlation, at the one k-point (½, ½, 0).", "known_error": "It wasn't checked on this sort of defect, and was no nearer than r²SCAN to other guests' measured barriers. Other k-points moved its change by up to 0.05 eV in five hops in Si and Ge.", "barrier_eV": 0.22, "each_run_with_its_scf": ["53.7 minutes on 32 vCPUs, with 39 GiB", "57.4 minutes on 32 vCPUs, with 39 GiB"]}, {"method": "CCSD(T) embedded in RPA+", "program": "dft", "how": "The value in RPA+ on HSE06's orbitals, plus the change when coupled cluster with singles, doubles and perturbative triples replaces it for a region around the defect, in the same cell and at the same k-point. It keeps about 8 to 11 virtual natural orbitals for each occupied one, with an MP2 correction for more. The rest of the crystal stays in RPA+.", "known_error": "It wasn't checked on this sort of defect, and was no nearer than r²SCAN to other guests' measured barriers. A larger region or more virtual orbitals moved it by up to 0.03 eV in five simple closed-shell hops.", "why_null": "It wasn't run, since a region of whole shells, with all the nearest neighbours of the atoms that change, would have over about 48 occupied orbitals, the limit that was set for these machines' memory.", "barrier_eV": null}], "structures": {"about": "r²SCAN's places in the smaller cell, in Å, of the atoms near the change, at the minimum and then at the saddle, where like atoms are paired by nearness. The saddle needn't lie beside the minimum, so the arrows needn't show a single hop, and an atom's periodic image may be nearer to the guest than the place that is shown.", "unit_cell_ang": [[6.114, 0.0, 0.0], [0.0, 6.114, 0.0], [0.0, 0.0, 6.114]], "supercell_ang": [[0.0, 0.0, 12.228], [12.228, 0.0, 0.0], [0.0, 12.228, 0.0]], "atoms": ["Cu 0.00 0.00 0.00 → -0.82 -0.80 -0.41", "Zn -2.41 0.74 0.73 → -2.42 0.80 0.78", "Zn 0.74 -2.41 0.74 → 0.79 -2.41 0.77", "Te -0.82 -0.83 2.31 → -0.81 -0.81 2.27", "Te -0.82 2.32 -0.83 → -0.82 2.23 -0.81", "Te 2.31 -0.82 -0.83 → 2.23 -0.82 -0.82", "Zn 0.74 0.74 -2.41 → 0.71 0.71 -2.38", "Zn -2.34 -2.34 -2.34 → -2.34 -2.34 -2.38", "Te -3.87 -0.81 -0.82 → -3.85 -0.81 -0.81", "Te -0.81 -3.87 -0.82 → -0.80 -3.86 -0.82"]}, "run_times": ["r²SCAN single point, in the DFT code, 2 runs (65 atoms): 32 to 40 s each on 16 vCPUs (AMD EPYC).", "HSE06 single point, in the DFT code, 2 runs (65 atoms): 194 to 287 s each on 16 vCPUs (AMD EPYC).", "RPA+ single point on r²SCAN's orbitals, in the DFT code, 2 runs (65 atoms): 2,692 to 2,939 s each on 32 vCPUs (AMD EPYC).", "RPA+ single point on HSE06's orbitals, in the DFT code, 2 runs (65 atoms): 3,222 to 3,445 s each on 32 vCPUs (AMD EPYC)."]}